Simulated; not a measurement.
{"formula": "Ba3Fe2RhO9", "space_group": "P-3m1", "property": "Bader charges", "method": {"name": "r²SCAN+U (U = 2.5 eV on Fe), with Bader's analysis of the density", "program": "our DFT code", "known_error": "In our tests on over 100 crystals, our DFT code's and VASP's mean charges of an element differed by 0.01 e in the median, and by about 0.3 e at most, in perchlorates, where our DFT code's match a calculation with all the electrons."}, "notes": ["Sites are numbered by element in the order of the structure's list, and are given only where an element's atoms differ by 0.05 e or more.", "A Bader charge is not an oxidation state: in a salt it's usually smaller, and in an alloy it also counts how the atoms share the space.", "Our own script averages the atoms' charges, and gives any maximum of the density on a bond between two like atoms of a non-metal or metalloid to those atoms.", "The remaining notes are on the crystal's structure and ground state.", "r²SCAN+U can choose the wrong magnetic order, or give one to a crystal that really has none."], "caution": "The crystal's structure or ground state is in some doubt; see the notes after the results.", "structure": {"cell": {"a": 5.693, "c": 6.982}, "sites": [["Ba", "1a", 0, 0, 0], ["Ba", "2d", "1/3", "2/3", 0.3359], ["Fe", "2d", "1/3", "2/3", 0.8543], ["Rh", "1b", 0, 0, 0.5], ["O", "3e", 0.5, 0, 0], ["O", "6i", 0.1618, 0.8382, 0.6605]], "relaxed_in": "r²SCAN+U (U = 2.5 eV on Fe)", "starting_structure": "a calculated one from the Alexandria database"}, "values": {"mean_charges_e": {"Ba": 1.6, "Fe": 1.88, "Rh": 1.91, "O": -1.16}, "charges_of_unlike_sites_e": {"O1": -1.28, "O2": -1.11}, "mean_basin_volumes_Å3": {"Ba": 20.7, "Fe": 7.7, "Rh": 9.6, "O": 12.1}}, "ground_state": {"method": "r²SCAN+U", "program": "our DFT code", "energy_above_hull_meV_per_atom": 15, "magnetic_order": "antiferromagnetic"}, "notes_on_the_results": {"notes": ["The remaining notes are on the crystal's structure and ground state.", "The crystal lies 15 meV per atom above another structure of this formula, one built by analogy with a form of Ba₃Fe₂TiO₉, in space group P6_3mc.", "The crystal has moments on Rh, which has no U, and in our tests on such compounds the gap in r²SCAN+U was typically a third of HSE06's.", "The ground state leaves out spin–orbit coupling, which is strong on Rh, and can change or remove the moments, and with them the order and any gap."]}, "run_times": {"this_property": ["Our DFT code, r²SCAN+U single point with Bader charges (30 atoms, 144 k-points, spin-polarised): 17 s on 16 vCPUs (AMD EPYC)."]}}